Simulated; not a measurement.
{"formula": "BaO2", "space_group": "Pnma", "property": "lattice thermal conductivity", "of": {"temperature_K": 600}, "method": {"name": "the phonons' Boltzmann equation with three-phonon, four-phonon and isotope scattering, and wave-like tunnelling between branches, on forces from r²SCAN", "program": "The DFT code, phono3py 4.13 and FourPhonon 1.3, with our own scripts for the force constants", "known_error": "In our tests near 300 K, some in PBEsol, crystals that were too anharmonic for this method or had imaginary modes came out at 0.3 to 4 times the measured value."}, "notes": ["Wavevectors q are in the reciprocal axes of the conventional cell.", "The remaining notes are on the crystal's structure and ground state.", "The gap in r²SCAN is typically 20 to 30% too narrow, by our tests."], "caution": "Some of these results are doubtful; see the notes after them.", "values": {"conductivity_W_per_m_K": null}, "structure": {"cell": {"a": 8.6, "b": 5.367, "c": 4.332}, "sites": [["Ba", "4c", 0.1238, 0.25, 0.1607], ["O", "4c", 0.3124, 0.25, 0.6013], ["O", "4c", 0.4293, 0.25, 0.8481]], "relaxed_in": "r²SCAN", "starting_structure": "a guess, made by putting other elements into another crystal's structure, and relaxing or resizing it with learned potentials"}, "ground_state": {"method": "r²SCAN", "program": "dft", "energy_above_hull_meV_per_atom": 23, "magnetic_order": "none"}, "notes_on_the_results": {"notes": ["The conductivity isn't settled, since in displacements as large as thermal motion's at 600 K the cubic forces are 33.4% of the harmonic ones, and we trust force constants of the lattice at rest only up to 30%. The fitted force constants give no imaginary phonon.", "Its phonons' widths are on average 39.2% of their frequencies, counting none as over 100%, where we trust this perturbation theory only up to 8%. Without four-phonon scattering, whose calculated rates are unsure once they are so high, the mean width would be 10.0%. The solution itself came to 1.02 W/(m K), as a mean over directions. That and the figures below may be far off, and count as no values. In our tests, crystals that were too anharmonic mostly came out at 0.4 to 0.9 times their measured conductivities, but CuI at 4 times. The force constants were fitted to the forces in 118 randomly displaced supercells, with Born charges found by perturbation theory with r²SCAN.", "By direction, the solution came to 1.10 W/(m K) along a, 0.99 along b and 0.96 along c.", "The heat capacity is 2.36 MJ/(m³ K). In displacements as large as classical thermal motion's, the cubic forces are 33% of the harmonic ones. The strongest bonds set that figure, which says little of a loosely held atom. Over all the modes, most of which carry little heat, the phonons' widths are on average 39.2% of their frequencies, and would be 10.0% without four-phonon scattering. Four-phonon collisions make 31% of the scattering of those that carry the heat.", "Half of the heat is carried by phonons below 38 cm⁻¹, and nine tenths below 124, in a spectrum that reaches 931 and whose widest gap runs from 370 to 926. Half is carried by free paths of over 10 nm, in modes that hold 0.31% of the heat capacity. Half is carried by phonons that are faster than 2.2 km/s, and half by those that live longer than 3.7 ps. These medians follow whichever modes still carry the heat, so more scattering can raise them.", "By frequency, in steps of 50 cm⁻¹ from zero, the shares of the heat are 64, 21, 7, 1, 1 and 3%, with 3% above 300. By branch, counted from the lowest at each wavevector, the first 6 carry 37, 22, 13, 4, 3 and 2%, and the other 30 together 20%.", "These are the 8 modes with the largest shares of the heat on this mesh of 819 wavevectors, each with its number of equivalent wavevectors, its frequency, speed and lifetime, and their joint share: branch 1 at q = (1/7, 0, 0), ×2, 14 cm⁻¹, 2.6 km/s, 94 ps, 8.2%; branch 2 at q = (0, 1/9, 0), ×2, 17 cm⁻¹, 2.4 km/s, 54 ps, 5.6%; branch 1 at q = (0, 0, 1/13), ×2, 13 cm⁻¹, 2.2 km/s, 69 ps, 4.9%; branch 2 at q = (1/7, 0, 1/13), ×4, 19 cm⁻¹, 2.3 km/s, 30 ps, 4.0%; branch 1 at q = (0, 1/9, 0), ×2, 15 cm⁻¹, 2.2 km/s, 42 ps, 3.6%; branch 3 at q = (1/7, 1/9, 0), ×4, 42 cm⁻¹, 4.6 km/s, 4.2 ps, 2.4%; branch 1 at q = (1/7, 1/9, 1/13), ×8, 25 cm⁻¹, 2.3 km/s, 8.9 ps, 2.2%; branch 1 at q = (1/7, 0, 1/13), ×4, 19 cm⁻¹, 2.2 km/s, 18 ps, 2.1%. The modes nearest Γ also stand for the longer waves that the mesh misses, so their shares, and those of the lowest frequencies, depend on the mesh. The four-phonon rates are sampled at random, so the lifetime and share of a mode that is scattered mostly that way can be far off.", "It would be 33% higher without four-phonon scattering, the same with one isotope of each element, and the same by relaxation times, which treat every collision as resisting the flow. Tunnelling between modes gives 40% of it, or 0.40 W/(m K), which is left out of the shares of the heat above. Our own correction for the longest sound waves, which phono3py's mesh samples poorly, gives 10% of the conductivity. In grains of 100 nm, whose walls scatter every phonon, it is 0.87 W/(m K), or 85% as much. That includes 0.40 W/(m K) of tunnelling, which was calculated again with the walls' scattering added to the modes' widths. Of the heat in those grains, tunnelling aside, half is carried below 47 cm⁻¹ and nine tenths below 189, and the lowest three branches carry 63%. With tunnelling, the conductivity within such a grain is 0.90 W/(m K) along a, 0.85 along b and 0.85 along c. Tunnelling isn't calculated again for the mean values without four-phonon scattering and with one isotope of each element, but is held at 0.40 W/(m K).", "By the fitted force constants, the lowest optical mode at Γ is 64 cm⁻¹, with 98% of its kinetic energy on Ba; and the lowest mode of the waves that double the cell, at q = (1/2, 0, 0), is 48 cm⁻¹, moving the atoms mostly along b, with 85% of its kinetic energy on Ba and 15% on O. A mode can be low because its atoms are heavy, so these shares needn't show which atom is held most loosely.", "At 600 K its phonons are strongly damped. Heat then also shifts their frequencies, which is left out, and can change the value by a third or more. The widths and the four-phonon share may be too high, and the conductivity too low, since the crystal has stiff bonds, with phonons up to 931 cm⁻¹, and where such bonds swing, as in a molecular ion, this method can overstate four-phonon scattering.", "A separate calculation of its harmonic spectrum, by frozen waves, found no imaginary mode at its own wavevectors.", "The remaining notes are on the crystal's structure and ground state.", "The crystal lies 23 meV per atom above another structure of this formula, a measured one (COD 9013413) in space group I4/mmm."]}, "run_times": {"this_property": ["Drawing of randomly displaced supercells: 2 s on 4 vCPUs (AMD EPYC).", "r²SCAN single point, 62 runs: from 12 s (36 atoms, 6 k-points) to 22 s (60 atoms, 4 k-points) on 4 vCPUs (AMD EPYC), summing to 16 min.", "r²SCAN single point, 60 runs: from 7 s (48 atoms, 2×2×2 k-mesh) to 15 s (60 atoms, 2×2×2 k-mesh) on 16 vCPUs (AMD EPYC), summing to 9.8 min.", "r²SCAN DFPT permittivity and Born charges with their ground state (12 atoms, 48 k-points, further k-points of its own for the field's response): 10 s on 16 vCPUs (AMD EPYC).", "phono3py and FourPhonon, phonon Boltzmann transport with three-phonon scattering and randomly sampled four-phonon processes, after a fit of force constants to given forces (12 atoms, 819 three-phonon q-points): 6.9 min on 16 vCPUs (AMD EPYC).", "Together these used 5.6 vCPU-hours."]}}